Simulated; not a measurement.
{"formula": "Ni2RhPd", "space_group": "Pmmm", "property": "plasma frequency and Fermi velocity", "method": {"name": "r²SCAN", "program": "The DFT code and BoltzTraP2 26.3.1", "known_error": "In our tests on 28 metals, its plasma frequencies missed the measured ones by 13% in the median and were mostly too high, most of all in the magnets Fe and FeSn, at 1.7 and 2.6 times the measured."}, "notes": ["BoltzTraP2 interpolated the bands from 1558 irreducible k-points. The sums over the Fermi surface are at 300 K, without spin–orbit coupling. The plasma frequency is Drude's, unscreened. All electrons are taken to have one mean free path λ, which isn't calculated. Correlations that make electrons heavier are left out.", "These are the figures of the magnetic order that is given, and can change much with that order.", "The remaining notes are on the crystal's structure and ground state.", "r²SCAN can give a metal moments that are too large, or that the real one lacks, and can choose the wrong order."], "caution": "The crystal's structure or ground state is in some doubt; see the notes after the results.", "values": {"plasma_frequency_eV": 6.33, "rms_fermi_velocity_1e5_m_per_s": 4.64, "resistivity_times_mean_free_path_1e-16_ohm_m2": 6.73, "lowest_plasma_frequency_eV": 5.75, "highest_plasma_frequency_eV": 6.87, "resistivity_times_mean_free_path_along_best_axis_1e-16_ohm_m2": 5.26, "resistivity_times_mean_free_path_along_worst_axis_1e-16_ohm_m2": 9.2, "spin_polarisation_of_current_percent": 23}, "structure": {"cell": {"a": 2.646, "b": 3.585, "c": 5.344}, "sites": [["Ni", "2q", 0, 0, 0.2396], ["Rh", "1f", 0.5, 0.5, 0], ["Pd", "1h", 0.5, 0.5, 0.5]], "relaxed_in": "r²SCAN", "starting_structure": "a calculated one from the Alexandria database"}, "ground_state": {"method": "r²SCAN", "program": "dft", "energy_above_hull_meV_per_atom": 40, "magnetic_order": "ferromagnetic"}, "notes_on_the_results": {"notes": ["The plasma frequency is 6.87 eV along a, 6.31 along c and 5.75 along b, with a root mean square of 6.33.", "The resistivity times λ is 5.26 × 10⁻¹⁶ Ω m² along a, 6.80 along c and 9.20 along b, with a harmonic mean of 6.73.", "The mean plasma frequency is 4.97 eV for the majority spin and 3.91 eV for the minority spin, which add in squares. In these sums the two spins have 0.20 and 0.70 states per eV and atom, with root-mean-square velocities of 7.77 and 3.25 × 10⁵ m/s. With one relaxation time, the current's spin polarisation is 23%, in favour of the majority spin.", "The remaining notes are on the crystal's structure and ground state.", "The ground state leaves out spin–orbit coupling, which is strong on Rh, and can change or remove the moments, and with them the order and any gap."]}, "run_times": {"this_property": ["r²SCAN single point with band energies, 6 runs (4 atoms, 4,200 k-points, spin-polarised): from 9 s (bands at 230 k-points) to 28 s (bands at 779 k-points) on 16 vCPUs, summing to 1.9 min.", "BoltzTraP2, band interpolation and Boltzmann transport, 3 runs (4 atoms): from 25 s (15 bands, 230 irreducible k-points) to 42 s (16 bands, 1,558 irreducible k-points) on 4 vCPUs (Intel Xeon), summing to 98 s.", "Together these used 37 vCPU-minutes."]}}